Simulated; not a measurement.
{"series": "Core levels after adsorption of tBuNH2 on the metals, nitrides and oxides that meet in selective deposition", "what_changes": "the surface", "about": "These values are gathered from the members' own records, and the series may have further members that aren't given here. A pair of members is compared in the methods that have both. The methods disagree on it if two put it in opposite orders, each by more than any stated margin, and it's otherwise too close to tell if one is within that margin. Signs are counted likewise. A percentage is null where the mean size is within the margin. Agreement between methods doesn't show that they're right.", "quantities": [{"quantity": "N 1s binding energy from the Fermi level, in eV", "methods_and_checks": ["Plane-wave PAW DFT in VASP 6.6.1, as the difference of total energies with and without a core hole, corrected on a surface for the hole's periodic images. Each functional takes the same structure, which r²SCAN+rVV10 in our DFT code relaxed, mostly from a learned potential's proposal. Each element's binding energies are tied to one measured line, so the functionals' agreement on their size shows little, and it's their changes between members that test them. The runs have a frozen core, and on our test molecules r²SCAN's 2p shifts of Al, Si, P and S were on average 6 to 7% larger than all-electron PySCF's, by up to 0.6 eV, and some metals' were off by as large a share or more. A small shift whose initial- and final-state parts nearly cancel can be off by a larger one. A member with unlike atoms of an element gives the sort that its note names. Unless the quantity names an element, that atom can be of another element from one member to the next, as the one that binds comes first. Outside metals each face has its own zero, its vacuum level, so a change of binding energy between faces includes that of their potentials, and spectra wouldn't show it as it stands. Members can differ in their site and coverage, and their own records have the known errors."], "members": [{"member": "bare Cu(111)", "note": "1s of N in tBuNH2, bonded to 2 H and C, and to Cu of the surface; its sort is unchecked against measurements", "r²SCAN": 399.52, "RPBE": 399.54, "PBEsol": 399.5}, {"member": "bare Ru(0001)", "note": "1s of N in tBuNH2, bonded to 2 H and C, and to Ru of the surface; its sort is unchecked against measurements", "r²SCAN": 399.53, "RPBE": 399.55, "PBEsol": 399.52}, {"member": "Ru(0001), with a quarter layer of O in hcp hollows (2×2)", "note": "1s of N in tBuNH2, bonded to 2 H and C, and to Ru of the surface; its sort is unchecked against measurements", "r²SCAN": 399.21, "RPBE": 399.27, "PBEsol": 399.25}, {"member": "bare Mo(110)", "note": "1s of N in tBuNH2, bonded to 2 H and C, and to Mo of the surface; its sort is unchecked against measurements", "r²SCAN": 399.73, "RPBE": 399.73, "PBEsol": 399.71}], "agreement": {"margin": 0.1, "all methods": {"on_each_member's_sign": {"agree": 4, "disagree": 0}, "on_each_pair's_order": {"agree": 5, "disagree": 0, "too_close_to_tell": 1}}, "RPBE against r²SCAN": {"on_each_member's_sign": {"agree": 4, "disagree": 0}, "on_each_pair's_order": {"agree": 5, "disagree": 0, "too_close_to_tell": 1}, "mean_difference": 0.025, "mean_absolute_difference_as_percent_of_the_mean_size": 0.0, "mean_absolute_difference_in_changes_between_members_as_percent_of_their_mean_size": 11.5}, "PBEsol against r²SCAN": {"on_each_member's_sign": {"agree": 4, "disagree": 0}, "on_each_pair's_order": {"agree": 5, "disagree": 0, "too_close_to_tell": 1}, "mean_difference": -0.0025, "mean_absolute_difference_as_percent_of_the_mean_size": 0.0, "mean_absolute_difference_in_changes_between_members_as_percent_of_their_mean_size": 12.1}}}, {"quantity": "shift from free tBuNH2's N bonded to 2 H and C, in eV", "methods_and_checks": ["Plane-wave PAW DFT in VASP 6.6.1, as the difference of total energies with and without a core hole, corrected on a surface for the hole's periodic images. Each functional takes the same structure, which r²SCAN+rVV10 in our DFT code relaxed, mostly from a learned potential's proposal. Each element's binding energies are tied to one measured line, so the functionals' agreement on their size shows little, and it's their changes between members that test them. The runs have a frozen core, and on our test molecules r²SCAN's 2p shifts of Al, Si, P and S were on average 6 to 7% larger than all-electron PySCF's, by up to 0.6 eV, and some metals' were off by as large a share or more. A small shift whose initial- and final-state parts nearly cancel can be off by a larger one. A member with unlike atoms of an element gives the sort that its note names. Unless the quantity names an element, that atom can be of another element from one member to the next, as the one that binds comes first. Outside metals each face has its own zero, its vacuum level, so a change of binding energy between faces includes that of their potentials, and spectra wouldn't show it as it stands. Members can differ in their site and coverage, and their own records have the known errors."], "members": [{"member": "bare Cu(111)", "note": "1s of N in tBuNH2, bonded to 2 H and C, and to Cu of the surface; counted from free tBuNH2's N bonded to 2 H and C; its sort is unchecked against measurements", "r²SCAN": -0.16, "RPBE": -0.34, "PBEsol": -0.16}, {"member": "bare Ru(0001)", "note": "1s of N in tBuNH2, bonded to 2 H and C, and to Ru of the surface; counted from free tBuNH2's N bonded to 2 H and C; its sort is unchecked against measurements", "r²SCAN": 0.05, "RPBE": -0.08, "PBEsol": 0.11}, {"member": "Ru(0001), with a quarter layer of O in hcp hollows (2×2)", "note": "1s of N in tBuNH2, bonded to 2 H and C, and to Ru of the surface; counted from free tBuNH2's N bonded to 2 H and C; its sort is unchecked against measurements", "r²SCAN": -0.1, "RPBE": -0.2, "PBEsol": -0.03}, {"member": "bare Mo(110)", "note": "1s of N in tBuNH2, bonded to 2 H and C, and to Mo of the surface; counted from free tBuNH2's N bonded to 2 H and C; its sort is unchecked against measurements", "r²SCAN": -0.16, "RPBE": -0.31, "PBEsol": -0.13}, {"member": "hydroxylated monoclinic HfO₂(-111), with 2.3 terminal OH and 2.3 bridging OH per nm²", "note": "1s of N in tBuNH2, bonded to 2 H and C, and to Hf of the surface; counted from free tBuNH2's N bonded to 2 H and C; its sort is unchecked against measurements", "r²SCAN": -0.36, "HSE06": -0.3, "PBEsol": -0.41}, {"member": "amorphous SiO₂ with 4.1 OH per nm²", "note": "1s of N in tBuNH2 (which has no bond to the surface), bonded to 2 H and C; counted from free tBuNH2's N bonded to 2 H and C; its sort is unchecked against measurements", "r²SCAN": 0.28, "HSE06": 0.3, "PBEsol": 0.22}, {"member": "α-cristobalite SiO₂(101) with 4.9 single silanols per nm²", "note": "1s of N in tBuNH2 (which has no bond to the surface), bonded to 2 H and C; counted from free tBuNH2's N bonded to 2 H and C; its sort is unchecked against measurements", "r²SCAN": 0.48, "HSE06": 0.48, "PBEsol": 0.45}], "agreement": {"margin": 0.1, "all methods": {"on_each_member's_sign": {"agree": 5, "disagree": 0, "too_close_to_tell": 2}, "on_each_pair's_order": {"agree": 18, "disagree": 0, "too_close_to_tell": 3}}, "PBEsol against r²SCAN": {"on_each_member's_sign": {"agree": 5, "disagree": 0, "too_close_to_tell": 2}, "on_each_pair's_order": {"agree": 18, "disagree": 0, "too_close_to_tell": 3}, "mean_difference": 0.00286, "mean_absolute_difference_as_percent_of_the_mean_size": 18.9, "mean_absolute_difference_in_changes_between_members_as_percent_of_their_mean_size": 18.6}, "RPBE against r²SCAN": {"on_each_member's_sign": {"agree": 2, "disagree": 0, "too_close_to_tell": 2}, "on_each_pair's_order": {"agree": 3, "disagree": 0, "too_close_to_tell": 3}, "mean_difference": -0.14, "mean_absolute_difference_as_percent_of_the_mean_size": 119.1, "mean_absolute_difference_in_changes_between_members_as_percent_of_their_mean_size": 37.7}, "HSE06 against r²SCAN": {"on_each_member's_sign": {"agree": 3, "disagree": 0}, "on_each_pair's_order": {"agree": 3, "disagree": 0}, "mean_difference": 0.0267, "mean_absolute_difference_as_percent_of_the_mean_size": 7.1, "mean_absolute_difference_in_changes_between_members_as_percent_of_their_mean_size": 7.1}}}, {"quantity": "C 1s binding energy from the Fermi level, in eV", "methods_and_checks": ["Plane-wave PAW DFT in VASP 6.6.1, as the difference of total energies with and without a core hole, corrected on a surface for the hole's periodic images. Each functional takes the same structure, which r²SCAN+rVV10 in our DFT code relaxed, mostly from a learned potential's proposal. Each element's binding energies are tied to one measured line, so the functionals' agreement on their size shows little, and it's their changes between members that test them. The runs have a frozen core, and on our test molecules r²SCAN's 2p shifts of Al, Si, P and S were on average 6 to 7% larger than all-electron PySCF's, by up to 0.6 eV, and some metals' were off by as large a share or more. A small shift whose initial- and final-state parts nearly cancel can be off by a larger one. A member with unlike atoms of an element gives the sort that its note names. Unless the quantity names an element, that atom can be of another element from one member to the next, as the one that binds comes first. Outside metals each face has its own zero, its vacuum level, so a change of binding energy between faces includes that of their potentials, and spectra wouldn't show it as it stands. Members can differ in their site and coverage, and their own records have the known errors."], "members": [{"member": "bare Cu(111)", "note": "1s of C in tBuNH2, bonded to N and 3 C; its own record has a doubt; its sort is unchecked against measurements. With a hole in every cell the work function is under 2 eV, so the species probably draws too many electrons.", "r²SCAN": 286.53, "RPBE": 286.55, "PBEsol": 286.54}, {"member": "bare Ru(0001)", "note": "1s of C in tBuNH2, bonded to N and 3 C; its sort is unchecked against measurements", "r²SCAN": 286.4, "RPBE": 286.38, "PBEsol": 286.37}, {"member": "Ru(0001), with a quarter layer of O in hcp hollows (2×2)", "note": "1s of C in tBuNH2, bonded to N and 3 C; its own record has a doubt; its sort is unchecked against measurements. With a hole in every cell the work function is under 2 eV, so the species probably draws too many electrons.", "r²SCAN": 286.03, "RPBE": 286.08, "PBEsol": 286.07}, {"member": "bare Mo(110)", "note": "1s of C in tBuNH2, bonded to N and 3 C; its sort is unchecked against measurements", "r²SCAN": 286.69, "RPBE": 286.64, "PBEsol": 286.65}], "agreement": {"margin": 0.1, "all methods": {"on_each_member's_sign": {"agree": 4, "disagree": 0}, "on_each_pair's_order": {"agree": 5, "disagree": 0, "too_close_to_tell": 1}}, "RPBE against r²SCAN": {"on_each_member's_sign": {"agree": 4, "disagree": 0}, "on_each_pair's_order": {"agree": 5, "disagree": 0, "too_close_to_tell": 1}, "mean_difference": 0.0, "mean_absolute_difference_as_percent_of_the_mean_size": 0.0, "mean_absolute_difference_in_changes_between_members_as_percent_of_their_mean_size": 16.1}, "PBEsol against r²SCAN": {"on_each_member's_sign": {"agree": 4, "disagree": 0}, "on_each_pair's_order": {"agree": 6, "disagree": 0}, "mean_difference": -0.005, "mean_absolute_difference_as_percent_of_the_mean_size": 0.0, "mean_absolute_difference_in_changes_between_members_as_percent_of_their_mean_size": 13.3}}}, {"quantity": "shift from free tBuNH2's C bonded to N and 3 C, in eV", "methods_and_checks": ["Plane-wave PAW DFT in VASP 6.6.1, as the difference of total energies with and without a core hole, corrected on a surface for the hole's periodic images. Each functional takes the same structure, which r²SCAN+rVV10 in our DFT code relaxed, mostly from a learned potential's proposal. Each element's binding energies are tied to one measured line, so the functionals' agreement on their size shows little, and it's their changes between members that test them. The runs have a frozen core, and on our test molecules r²SCAN's 2p shifts of Al, Si, P and S were on average 6 to 7% larger than all-electron PySCF's, by up to 0.6 eV, and some metals' were off by as large a share or more. A small shift whose initial- and final-state parts nearly cancel can be off by a larger one. A member with unlike atoms of an element gives the sort that its note names. Unless the quantity names an element, that atom can be of another element from one member to the next, as the one that binds comes first. Outside metals each face has its own zero, its vacuum level, so a change of binding energy between faces includes that of their potentials, and spectra wouldn't show it as it stands. Members can differ in their site and coverage, and their own records have the known errors."], "members": [{"member": "bare Cu(111)", "note": "1s of C in tBuNH2, bonded to N and 3 C; counted from free tBuNH2's C bonded to N and 3 C; its own record has a doubt; its sort is unchecked against measurements. With a hole in every cell the work function is under 2 eV, so the species probably draws too many electrons.", "r²SCAN": -0.1, "RPBE": -0.27, "PBEsol": -0.15}, {"member": "bare Ru(0001)", "note": "1s of C in tBuNH2, bonded to N and 3 C; counted from free tBuNH2's C bonded to N and 3 C; its sort is unchecked against measurements", "r²SCAN": -0.03, "RPBE": -0.19, "PBEsol": -0.06}, {"member": "Ru(0001), with a quarter layer of O in hcp hollows (2×2)", "note": "1s of C in tBuNH2, bonded to N and 3 C; counted from free tBuNH2's C bonded to N and 3 C; its own record has a doubt; its sort is unchecked against measurements. With a hole in every cell the work function is under 2 eV, so the species probably draws too many electrons.", "r²SCAN": -0.24, "RPBE": -0.33, "PBEsol": -0.23}, {"member": "bare Mo(110)", "note": "1s of C in tBuNH2, bonded to N and 3 C; counted from free tBuNH2's C bonded to N and 3 C; its sort is unchecked against measurements", "r²SCAN": -0.16, "RPBE": -0.34, "PBEsol": -0.22}, {"member": "hydroxylated monoclinic HfO₂(-111), with 2.3 terminal OH and 2.3 bridging OH per nm²", "note": "1s of C in tBuNH2, bonded to N and 3 C; counted from free tBuNH2's C bonded to N and 3 C; its sort is unchecked against measurements", "r²SCAN": -0.21, "HSE06": -0.18, "PBEsol": -0.27}, {"member": "amorphous SiO₂ with 4.1 OH per nm²", "note": "1s of C in tBuNH2 (which has no bond to the surface), bonded to N and 3 C; counted from free tBuNH2's C bonded to N and 3 C; its sort is unchecked against measurements", "r²SCAN": -0.03, "HSE06": -0.03, "PBEsol": -0.09}, {"member": "α-cristobalite SiO₂(101) with 4.9 single silanols per nm²", "note": "1s of C in tBuNH2 (which has no bond to the surface), bonded to N and 3 C; counted from free tBuNH2's C bonded to N and 3 C; its sort is unchecked against measurements", "r²SCAN": 0.16, "HSE06": 0.16, "PBEsol": 0.12}], "agreement": {"margin": 0.1, "all methods": {"on_each_member's_sign": {"agree": 4, "disagree": 0, "too_close_to_tell": 3}, "on_each_pair's_order": {"agree": 13, "disagree": 0, "too_close_to_tell": 8}}, "PBEsol against r²SCAN": {"on_each_member's_sign": {"agree": 4, "disagree": 0, "too_close_to_tell": 3}, "on_each_pair's_order": {"agree": 13, "disagree": 0, "too_close_to_tell": 8}, "mean_difference": -0.0414, "mean_absolute_difference_as_percent_of_the_mean_size": 33.3, "mean_absolute_difference_in_changes_between_members_as_percent_of_their_mean_size": 17.2}, "RPBE against r²SCAN": {"on_each_member's_sign": {"agree": 2, "disagree": 0, "too_close_to_tell": 2}, "on_each_pair's_order": {"agree": 2, "disagree": 0, "too_close_to_tell": 4}, "mean_difference": -0.15, "mean_absolute_difference_as_percent_of_the_mean_size": 113.2, "mean_absolute_difference_in_changes_between_members_as_percent_of_their_mean_size": 40.6}, "HSE06 against r²SCAN": {"on_each_member's_sign": {"agree": 2, "disagree": 0, "too_close_to_tell": 1}, "on_each_pair's_order": {"agree": 3, "disagree": 0}, "mean_difference": 0.01, "mean_absolute_difference_as_percent_of_the_mean_size": 7.5, "mean_absolute_difference_in_changes_between_members_as_percent_of_their_mean_size": 8.1}}}, {"quantity": "shift from free tBuNH2's C bonded to 3 H and C, in eV", "methods_and_checks": ["Plane-wave PAW DFT in VASP 6.6.1, as the difference of total energies with and without a core hole, corrected on a surface for the hole's periodic images. Each functional takes the same structure, which r²SCAN+rVV10 in our DFT code relaxed, mostly from a learned potential's proposal. Each element's binding energies are tied to one measured line, so the functionals' agreement on their size shows little, and it's their changes between members that test them. The runs have a frozen core, and on our test molecules r²SCAN's 2p shifts of Al, Si, P and S were on average 6 to 7% larger than all-electron PySCF's, by up to 0.6 eV, and some metals' were off by as large a share or more. A small shift whose initial- and final-state parts nearly cancel can be off by a larger one. A member with unlike atoms of an element gives the sort that its note names. Unless the quantity names an element, that atom can be of another element from one member to the next, as the one that binds comes first. Outside metals each face has its own zero, its vacuum level, so a change of binding energy between faces includes that of their potentials, and spectra wouldn't show it as it stands. Members can differ in their site and coverage, and their own records have the known errors."], "members": [{"member": "bare Cu(111)", "note": "1s of C in tBuNH2, bonded to 3 H and C; counted from free tBuNH2's C bonded to 3 H and C; its own record has a doubt; its sort is unchecked against measurements. With a hole in every cell the work function is under 2 eV, so the species probably draws too many electrons.", "r²SCAN": -0.6, "RPBE": -0.78, "PBEsol": -0.65}, {"member": "bare Ru(0001)", "note": "1s of C in tBuNH2, bonded to 3 H and C; counted from free tBuNH2's C bonded to 3 H and C; its sort is unchecked against measurements", "r²SCAN": -0.66, "RPBE": -0.82, "PBEsol": -0.69}, {"member": "Ru(0001), with a quarter layer of O in hcp hollows (2×2)", "note": "1s of C in tBuNH2, bonded to 3 H and C; counted from free tBuNH2's C bonded to 3 H and C; its own record has a doubt; its sort is unchecked against measurements. With a hole in every cell the work function is under 2 eV, so the species probably draws too many electrons.", "r²SCAN": -0.57, "RPBE": -0.66, "PBEsol": -0.58}, {"member": "bare Mo(110)", "note": "1s of C in tBuNH2, bonded to 3 H and C; counted from free tBuNH2's C bonded to 3 H and C; its sort is unchecked against measurements", "r²SCAN": -0.77, "RPBE": -0.94, "PBEsol": -0.81}, {"member": "hydroxylated monoclinic HfO₂(-111), with 2.3 terminal OH and 2.3 bridging OH per nm²", "note": "1s of C in tBuNH2, bonded to 3 H and C; counted from free tBuNH2's C bonded to 3 H and C; its sort is unchecked against measurements", "r²SCAN": -0.19, "HSE06": -0.16, "PBEsol": -0.24}, {"member": "amorphous SiO₂ with 4.1 OH per nm²", "note": "1s of C in tBuNH2 (which has no bond to the surface), bonded to 3 H and C; counted from free tBuNH2's C bonded to 3 H and C; its sort is unchecked against measurements", "r²SCAN": -0.31, "HSE06": -0.32, "PBEsol": -0.38}, {"member": "α-cristobalite SiO₂(101) with 4.9 single silanols per nm²", "note": "1s of C in tBuNH2 (which has no bond to the surface), bonded to 3 H and C; counted from free tBuNH2's C bonded to 3 H and C; its sort is unchecked against measurements", "r²SCAN": 0.06, "HSE06": 0.06, "PBEsol": 0.03}], "agreement": {"margin": 0.1, "all methods": {"on_each_member's_sign": {"agree": 6, "disagree": 0, "too_close_to_tell": 1}, "on_each_pair's_order": {"agree": 18, "disagree": 0, "too_close_to_tell": 3}}, "PBEsol against r²SCAN": {"on_each_member's_sign": {"agree": 6, "disagree": 0, "too_close_to_tell": 1}, "on_each_pair's_order": {"agree": 18, "disagree": 0, "too_close_to_tell": 3}, "mean_difference": -0.04, "mean_absolute_difference_as_percent_of_the_mean_size": 8.9, "mean_absolute_difference_in_changes_between_members_as_percent_of_their_mean_size": 6.5}, "RPBE against r²SCAN": {"on_each_member's_sign": {"agree": 4, "disagree": 0}, "on_each_pair's_order": {"agree": 3, "disagree": 0, "too_close_to_tell": 3}, "mean_difference": -0.15, "mean_absolute_difference_as_percent_of_the_mean_size": 23.1, "mean_absolute_difference_in_changes_between_members_as_percent_of_their_mean_size": 42.4}, "HSE06 against r²SCAN": {"on_each_member's_sign": {"agree": 2, "disagree": 0, "too_close_to_tell": 1}, "on_each_pair's_order": {"agree": 3, "disagree": 0}, "mean_difference": 0.00667, "mean_absolute_difference_as_percent_of_the_mean_size": 7.1, "mean_absolute_difference_in_changes_between_members_as_percent_of_their_mean_size": 10.8}}}, {"quantity": "shift from the substrate's own line, of a surface atom that the species has changed, in eV", "methods_and_checks": ["Plane-wave PAW DFT in VASP 6.6.1, as the difference of total energies with and without a core hole, corrected on a surface for the hole's periodic images. Each functional takes the same structure, which r²SCAN+rVV10 in our DFT code relaxed, mostly from a learned potential's proposal. Each element's binding energies are tied to one measured line, so the functionals' agreement on their size shows little, and it's their changes between members that test them. The runs have a frozen core, and on our test molecules r²SCAN's 2p shifts of Al, Si, P and S were on average 6 to 7% larger than all-electron PySCF's, by up to 0.6 eV, and some metals' were off by as large a share or more. A small shift whose initial- and final-state parts nearly cancel can be off by a larger one. A member with unlike atoms of an element gives the sort that its note names. Unless the quantity names an element, that atom can be of another element from one member to the next, as the one that binds comes first. Outside metals each face has its own zero, its vacuum level, so a change of binding energy between faces includes that of their potentials, and spectra wouldn't show it as it stands. Members can differ in their site and coverage, and their own records have the known errors."], "members": [{"member": "bare Cu(111)", "note": "2p3/2 of surface Cu bonded to 9 Cu, and to N of the species; its sort is unchecked against measurements", "r²SCAN": -0.3, "RPBE": -0.29, "PBEsol": -0.29}, {"member": "bare Ru(0001)", "note": "3d5/2 of surface Ru bonded to 9 Ru, and to N of the species; its sort is unchecked against measurements", "r²SCAN": -0.18, "RPBE": -0.18, "PBEsol": -0.15}, {"member": "Ru(0001), with a quarter layer of O in hcp hollows (2×2)", "note": "3d5/2 of surface Ru bonded to 9 Ru, and to N of the species; its sort is unchecked against measurements", "r²SCAN": -0.31, "RPBE": -0.29, "PBEsol": -0.26}, {"member": "bare Mo(110)", "note": "3d5/2 of surface Mo bonded to 10 Mo, and to N of the species; its sort is unchecked against measurements", "r²SCAN": -0.06, "RPBE": -0.09, "PBEsol": -0.09}, {"member": "hydroxylated monoclinic HfO₂(-111), with 2.3 terminal OH and 2.3 bridging OH per nm²", "note": "4f7/2 of surface Hf bonded to 6 O, and to N of the species; its sort is unchecked against measurements", "r²SCAN": 0.13, "HSE06": 0.15, "PBEsol": 0.12}], "agreement": {"margin": 0.1, "all methods": {"on_each_member's_sign": {"agree": 4, "disagree": 0, "too_close_to_tell": 1}, "on_each_pair's_order": {"agree": 8, "disagree": 0, "too_close_to_tell": 2}}, "PBEsol against r²SCAN": {"on_each_member's_sign": {"agree": 4, "disagree": 0, "too_close_to_tell": 1}, "on_each_pair's_order": {"agree": 8, "disagree": 0, "too_close_to_tell": 2}, "mean_difference": 0.01, "mean_absolute_difference_as_percent_of_the_mean_size": 13.3, "mean_absolute_difference_in_changes_between_members_as_percent_of_their_mean_size": 17.9}, "RPBE against r²SCAN": {"on_each_member's_sign": {"agree": 3, "disagree": 0, "too_close_to_tell": 1}, "on_each_pair's_order": {"agree": 4, "disagree": 0, "too_close_to_tell": 2}, "mean_difference": 0.0, "mean_absolute_difference_as_percent_of_the_mean_size": 7.1, "mean_absolute_difference_in_changes_between_members_as_percent_of_their_mean_size": 18.4}}}, {"quantity": "N 1s binding energy from the clean face's vacuum level, in eV", "methods_and_checks": ["Plane-wave PAW DFT in VASP 6.6.1, as the difference of total energies with and without a core hole, corrected on a surface for the hole's periodic images. Each functional takes the same structure, which r²SCAN+rVV10 in our DFT code relaxed, mostly from a learned potential's proposal. Each element's binding energies are tied to one measured line, so the functionals' agreement on their size shows little, and it's their changes between members that test them. The runs have a frozen core, and on our test molecules r²SCAN's 2p shifts of Al, Si, P and S were on average 6 to 7% larger than all-electron PySCF's, by up to 0.6 eV, and some metals' were off by as large a share or more. A small shift whose initial- and final-state parts nearly cancel can be off by a larger one. A member with unlike atoms of an element gives the sort that its note names. Unless the quantity names an element, that atom can be of another element from one member to the next, as the one that binds comes first. Outside metals each face has its own zero, its vacuum level, so a change of binding energy between faces includes that of their potentials, and spectra wouldn't show it as it stands. Members can differ in their site and coverage, and their own records have the known errors."], "members": [{"member": "hydroxylated monoclinic HfO₂(-111), with 2.3 terminal OH and 2.3 bridging OH per nm²", "note": "1s of N in tBuNH2, bonded to 2 H and C, and to Hf of the surface; its sort is unchecked against measurements", "r²SCAN": 404.17, "HSE06": 404.24, "PBEsol": 404.17}, {"member": "amorphous SiO₂ with 4.1 OH per nm²", "note": "1s of N in tBuNH2 (which has no bond to the surface), bonded to 2 H and C; its sort is unchecked against measurements", "r²SCAN": 404.8, "HSE06": 404.84, "PBEsol": 404.79}, {"member": "α-cristobalite SiO₂(101) with 4.9 single silanols per nm²", "note": "1s of N in tBuNH2 (which has no bond to the surface), bonded to 2 H and C; its sort is unchecked against measurements", "r²SCAN": 405.0, "HSE06": 405.02, "PBEsol": 405.02}], "agreement": {"margin": 0.1, "all methods": {"on_each_member's_sign": {"agree": 3, "disagree": 0}, "on_each_pair's_order": {"agree": 3, "disagree": 0}}, "HSE06 against r²SCAN": {"on_each_member's_sign": {"agree": 3, "disagree": 0}, "on_each_pair's_order": {"agree": 3, "disagree": 0}, "mean_difference": 0.0433, "mean_absolute_difference_as_percent_of_the_mean_size": 0.0, "mean_absolute_difference_in_changes_between_members_as_percent_of_their_mean_size": 6.0}, "PBEsol against r²SCAN": {"on_each_member's_sign": {"agree": 3, "disagree": 0}, "on_each_pair's_order": {"agree": 3, "disagree": 0}, "mean_difference": 0.00333, "mean_absolute_difference_as_percent_of_the_mean_size": 0.0, "mean_absolute_difference_in_changes_between_members_as_percent_of_their_mean_size": 3.6}}}, {"quantity": "C 1s binding energy from the clean face's vacuum level, in eV", "methods_and_checks": ["Plane-wave PAW DFT in VASP 6.6.1, as the difference of total energies with and without a core hole, corrected on a surface for the hole's periodic images. Each functional takes the same structure, which r²SCAN+rVV10 in our DFT code relaxed, mostly from a learned potential's proposal. Each element's binding energies are tied to one measured line, so the functionals' agreement on their size shows little, and it's their changes between members that test them. The runs have a frozen core, and on our test molecules r²SCAN's 2p shifts of Al, Si, P and S were on average 6 to 7% larger than all-electron PySCF's, by up to 0.6 eV, and some metals' were off by as large a share or more. A small shift whose initial- and final-state parts nearly cancel can be off by a larger one. A member with unlike atoms of an element gives the sort that its note names. Unless the quantity names an element, that atom can be of another element from one member to the next, as the one that binds comes first. Outside metals each face has its own zero, its vacuum level, so a change of binding energy between faces includes that of their potentials, and spectra wouldn't show it as it stands. Members can differ in their site and coverage, and their own records have the known errors."], "members": [{"member": "hydroxylated monoclinic HfO₂(-111), with 2.3 terminal OH and 2.3 bridging OH per nm²", "note": "1s of C in tBuNH2, bonded to N and 3 C; its sort is unchecked against measurements", "r²SCAN": 291.27, "HSE06": 291.36, "PBEsol": 291.33}, {"member": "amorphous SiO₂ with 4.1 OH per nm²", "note": "1s of C in tBuNH2 (which has no bond to the surface), bonded to N and 3 C; its sort is unchecked against measurements", "r²SCAN": 291.45, "HSE06": 291.52, "PBEsol": 291.52}, {"member": "α-cristobalite SiO₂(101) with 4.9 single silanols per nm²", "note": "1s of C in tBuNH2 (which has no bond to the surface), bonded to N and 3 C; its sort is unchecked against measurements", "r²SCAN": 291.64, "HSE06": 291.71, "PBEsol": 291.73}], "agreement": {"margin": 0.1, "all methods": {"on_each_member's_sign": {"agree": 3, "disagree": 0}, "on_each_pair's_order": {"agree": 3, "disagree": 0}}, "HSE06 against r²SCAN": {"on_each_member's_sign": {"agree": 3, "disagree": 0}, "on_each_pair's_order": {"agree": 3, "disagree": 0}, "mean_difference": 0.0767, "mean_absolute_difference_as_percent_of_the_mean_size": 0.0, "mean_absolute_difference_in_changes_between_members_as_percent_of_their_mean_size": 5.4}, "PBEsol against r²SCAN": {"on_each_member's_sign": {"agree": 3, "disagree": 0}, "on_each_pair's_order": {"agree": 3, "disagree": 0}, "mean_difference": 0.0733, "mean_absolute_difference_as_percent_of_the_mean_size": 0.0, "mean_absolute_difference_in_changes_between_members_as_percent_of_their_mean_size": 8.1}}}]}